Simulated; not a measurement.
{"formula": "NbVO5", "space_group": "P4/nmm", "property": "Seebeck coefficient against doping and temperature", "of": {"carriers": "electrons"}, "method": {"name": "Boltzmann equation at a constant relaxation time, on r²SCAN's bands with spin–orbit coupling", "program": "The DFT code and BoltzTraP2 26.3.1", "known_error": "In our only tests with gaps over 1 eV in r²SCAN, on three oxides and TiCoSb, whose gaps reach 2.2 eV, it fell short of all 14 measured coefficients, typically by a third."}, "notes": ["BoltzTraP2 interpolated the bands from 144 k-points that symmetry leaves distinct, and misses further points near the edges by about 1 meV.", "Each mass is that of one parabolic band with as many electrons and the same conductivity or Seebeck coefficient.", "While one sign of carrier conducts, the coefficient depends on how the relaxation time changes with energy, and not on its length. The second set of values has scattering in proportion to the density of states, which in doped crystals missed measurements by more, nearly always falling short, and sometimes had the wrong sign.", "The highest power factor is sought among the dopings of 10¹⁷ to 10²¹ per cm³ that give the coefficient the carriers' own sign, and leave the Fermi level within 0.5 eV of the gap.", "Doping only moves the Fermi level in the static crystal's bands, which is crude at 10²¹ per cm³. Phonon drag and polarons are left out, and whether the crystal can be so doped or so heated isn't calculated.", "The remaining notes are on the crystal's structure and ground state.", "In our tests on thirteen oxides of pentavalent V, the gap in r²SCAN was from 13% narrower than the measured one to 30% wider, and more often wider."], "caution": "Some of these results are doubtful; see the notes after them.", "structure": {"origin_choice": 2, "cell": {"a": 6.763, "c": 4.1}, "sites": [["Nb", "2c", 0.25, 0.25, 0.3038], ["V", "2a", 0.75, 0.25, 0], ["O", "2c", 0.25, 0.25, 0.7348], ["O", "8i", 0.25, 0.5416, 0.2336]], "relaxed_in": "r²SCAN", "starting_structure": "a calculated one from the Materials Project"}, "values": {"net_doping_per_cm3": [1e+18, 1e+19, 1e+20, 1e+21], "seebeck_coefficient_microvolt_per_K": {"300 K": [-588, -391, -202, -49], "600 K": [-667, -469, -272, -90], "900 K": [-707, -508, -311, -120]}, "seebeck_coefficient_with_scattering_by_density_of_states_microvolt_per_K": {"300 K": [-533, -337, -161, -44], "600 K": [-636, -438, -247, -81], "900 K": [-685, -487, -291, -107]}, "seebeck_coefficient_by_axis_microvolt_per_K": {"a": {"300 K": [-589, -391, -202, -49], "600 K": [-668, -469, -273, -90], "900 K": [-707, -509, -311, -120]}, "c": {"300 K": [-537, -339, -146, -18], "600 K": [-604, -406, -210, -52], "900 K": [-661, -464, -270, -140]}}, "conductivity_over_relaxation_time_1e18_per_ohm_m_s": {"300 K": [0.028, 0.28, 2.8, 26], "600 K": [0.027, 0.27, 2.7, 26], "900 K": [0.026, 0.26, 2.6, 25]}, "conductivity_over_relaxation_time_by_axis_1e18_per_ohm_m_s": {"a": {"300 K": [0.041, 0.41, 4.1, 39], "600 K": [0.04, 0.4, 4.0, 38], "900 K": [0.039, 0.39, 3.9, 37]}, "c": {"300 K": [0.0012, 0.012, 0.1, 0.33], "600 K": [0.00072, 0.0071, 0.065, 0.32], "900 K": [0.00053, 0.0053, 0.05, 0.33]}}, "fermi_level_above_the_conduction_band_bottom_eV": {"300 K": [-0.11, -0.05, 0.02, 0.18], "600 K": [-0.28, -0.16, -0.03, 0.17], "900 K": [-0.46, -0.28, -0.09, 0.16]}, "conductivity_mass_in_electron_masses": {"300 K": [1.0, 1.0, 1.0, 1.1], "600 K": [1.0, 1.0, 1.0, 1.1], "900 K": [1.1, 1.1, 1.1, 1.1]}, "seebeck_mass_in_electron_masses": {"300 K": [2.1, 2.1, 2.1, 1.6], "600 K": [1.9, 1.9, 1.9, 1.6], "900 K": [1.7, 1.7, 1.7, 1.5]}, "highest_power_factor_over_relaxation_time_1e10_W_per_m_K2_s": {"300 K": 12, "600 K": 27, "900 K": 40}, "doping_at_that_power_factor_per_cm3": {"300 K": 2e+20, "600 K": 4e+20, "900 K": 5e+20}, "seebeck_coefficient_at_that_power_factor_microvolt_per_K": {"300 K": -145, "600 K": -162, "900 K": -169}, "gap_of_these_bands_eV": 2.1}, "ground_state": {"method": "r²SCAN", "program": "dft", "energy_above_hull_meV_per_atom": 8, "magnetic_order": "none"}, "notes_on_the_results": {"notes": ["The bands have a gap of 2.10 eV, against a gap of 2.10 eV without spin–orbit coupling.", "Within 0.3 eV of their bottom, the conduction bands have minima at Γ (one valley).", "The values without an axis are for grains of all orientations side by side. It can conduct under 5% as well along c as it does at best, so the coefficient there is of little use.", "The remaining notes are on the crystal's structure and ground state.", "The crystal lies 8 meV per atom above another structure of this formula, one from the Materials Project in space group P2_1/c."]}, "run_times": {"this_property": ["r²SCAN+SOC single point with band energies, 3 runs (14 atoms, 48 k-points): from 11 s (bands at 33 k-points) to 20 s (bands at 99 k-points) on 16 vCPUs (AMD EPYC), summing to 42 s.", "BoltzTraP2, band interpolation and Boltzmann transport (14 atoms, 12 bands, 144 irreducible k-points): 5 s on 4 vCPUs (AMD EPYC).", "BoltzTraP2, band interpolation and search for valleys (14 atoms, 12 bands, 144 irreducible k-points): 3 s on 4 vCPUs (AMD EPYC).", "Together these used 12 vCPU-minutes."]}}